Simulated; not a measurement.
{"formula": "GeOF2", "space_group": "C2/m", "property": "Bader charges", "method": {"name": "r²SCAN+rVV10, with Bader's analysis of the density", "program": "our DFT code", "known_error": "In our tests on over 100 crystals, our DFT code's and VASP's mean charges of an element differed by 0.01 e in the median, and by about 0.3 e at most, in perchlorates, where our DFT code's match a calculation with all the electrons."}, "notes": ["A Bader charge is not an oxidation state: in a salt it's usually smaller, and in an alloy it also counts how the atoms share the space.", "Our own script averages the atoms' charges, and gives any maximum of the density on a bond between two like atoms of a non-metal or metalloid to those atoms.", "The remaining notes are on the crystal's structure and ground state.", "The gap of a halide in r²SCAN+rVV10 is typically 25 to 35% too narrow, by our tests."], "caution": "The crystal's structure or ground state is in some doubt; see the notes after the results.", "values": {"mean_charges_e": {"Ge": 2.62, "O": -1.2, "F": -0.71}, "mean_basin_volumes_Å3": {"Ge": 7.2, "O": 15.9, "F": 14.3}}, "structure": {"cell": {"a": 10.483, "b": 2.987, "c": 7.749, "beta": 121.35}, "sites": [["Ge", "4i", 0.0106, 0, 0.2531], ["O", "4i", 0.4116, 0, 0.1849], ["F", "4i", 0.1315, 0, 0.5106], ["F", "4i", 0.131, 0, 0.1653]], "relaxed_in": "r²SCAN+rVV10", "starting_structure": "a calculated one from the Open Quantum Materials Database"}, "ground_state": {"method": "r²SCAN+rVV10", "program": "our DFT code", "energy_above_hull_meV_per_atom": 78, "magnetic_order": "none"}, "notes_on_the_results": {"notes": ["The remaining notes are on the crystal's structure and ground state.", "The crystal's relaxation moved far from the starting structure.", "Another structure of this formula, one from our own calculations in space group P2_1/c, whose strongest bonds, judged by their lengths, form layers, lies 68 meV per atom below the crystal."]}, "run_times": {"this_property": ["Our DFT code, r²SCAN+rVV10 single point with Bader charges (8 atoms, 400 k-points): 25 s on 4 vCPUs (Intel Xeon)."]}}